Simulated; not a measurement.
{"material": "amorphous Ge₂₆S₆₄Se₁₀", "family": "selector and phase-change alloys", "design": {"base": "S", "second": "Se", "second_percent": 10, "third": "Ge", "third_percent": 26, "fourth": null, "fourth_percent": 0}, "nominal_atomic_percent": {"Ge": 26.0, "S": 64.0, "Se": 10.0}, "method": "One cell of this glass, which learned potentials quenched from the melt and DFT then relaxed. One cell's values scatter about the glass's. The melts were cooled under a load, which was chosen to bring six trial glasses near their measured densities. So fast a quench leaves more disorder than a real glass has, and the composition may really crystallise or unmix. VASP then calculated the cells in r²SCAN+rVV10 at one k-point, without spin. A cell counts as relaxed if no force is over 0.15 eV/Å. A learned potential proposes how the ions follow a strain or a field, and directions in which it slides are pinned. That can leave one cell's modulus a fifth too high. The moduli are Voigt's averages, an upper bound. Neighbours are counted within 0.4 Å of the sum of their covalent radii but not across four-membered rings, and their means are over the atoms. The mean bond length averages each kind of bond's median. The formation energy is from the elements' crystals and molecules, whose runs had their own cutoff and k-meshes, with no correction. The electrons' responses are plain r²SCAN's. The spectrum is of independent electrons on a finer mesh, with the empty bands raised by HSE06's shift. Tauc's line is fitted where α is 100,000 to 400,000 per cm. The index is at 1550 nm, from that spectrum alone. The index leaves out the defects' absorption, below the Tauc gap or under 0.25 eV in r²SCAN. A nearly gapless cell's index can be a fifth from the others'.", "check_against_measurements": {"summary": "Against measurements on chalcogenide films and glasses, this method's mean error, and its root-mean-square error in a change, were: density 3% low and 4% (32 cases, and 1 with no value); Young's modulus 14% low and 20% (32 cases); index 7% high and 11% (18 cases); dielectric constant κ 4% high and 24% (8 cases, and 2 with no value); Tauc gap 22% low and 29% (27 cases). Over amorphous materials of all sorts, they were 1% high and 2% for 50 bond lengths, and 1% high and 13% for 53 coordination numbers. Between like materials the Tauc gap did no better than predicting no change. There were too few cases to judge dielectric constant κ. No formation energy or thermal conductivity was compared.", "properties": {"density": {"bar": "met", "least_change_taken_as_resolved": "10%"}, "Young's modulus": {"bar": "missed, with an error in a change of 20%, against a bar of 13% and 44% for predicting no change", "least_change_taken_as_resolved": "22%"}, "refractive index": {"bar": "missed, with an error in a change of 11%, against a bar of 3.5% and 22% for predicting no change", "least_change_taken_as_resolved": "13%"}, "mean bond length": {"bar": "missed, with an error in a change of 2.7% among films, against a bar of 2% and 22% for predicting no change", "least_change_taken_as_resolved": "4%"}, "mean coordination number": {"bar": "missed, with an error in a change of 13% (15% among films), against a bar of 10% and 69% for predicting no change", "least_change_taken_as_resolved": "17%"}}, "failed": {"Tauc gap, between like materials": "an error in a change of 29%, against a bar of 9% and 24% for predicting no change"}}, "atoms_in_the_cell": {"Ge": 26, "S": 64, "Se": 10}, "density_g_per_cm3": 2.649, "youngs_modulus_gpa": 11.673, "mean_coordination": 2.52, "mean_bond_length_angstrom": 2.229, "formation_energy_ev_per_atom": -0.203, "static_dielectric_constant": 5.486, "refractive_index": 2.04, "bulk_modulus_gpa": 9.863, "shear_modulus_gpa": 4.48, "electronic_dielectric_constant": 4.228, "hse06_gap_between_levels_at_gamma_ev": 2.908, "failures": [], "structure_from_the_learned_potential": {"cubic_cell_side_angstrom": 14.391, "positions_angstrom": {"Ge": [[2.67, 1.344, 6.738], [0.732, 0.33, 0.679], [2.859, 12.034, 14.074], [4.03, 7.701, 3.701], [7.716, 3.445, 4.335], [8.553, 7.18, 12.711], [10.7, 3.872, 9.345], [9.642, 1.638, 3.128], [1.17, 7.169, 2.016], [13.81, 12.142, 9.67], [10.55, 12.298, 10.806], [6.494, 6.735, 9.802], [8.536, 4.886, 7.626], [11.939, 0.103, 1.82], [11.449, 10.69, 4.532], [7.275, 8.657, 2.656], [14.048, 3.906, 10.073], [12.633, 11.585, 7.032], [2.71, 2.619, 9.34], [2.553, 0.824, 3.876], [1.215, 7.112, 5.524], [1.736, 2.857, 12.588], [0.101, 5.427, 14.389], [11.7, 5.306, 12.249], [8.097, 9.902, 10.391], [5.746, 11.635, 1.758]], "S": [[3.554, 2.38, 11.366], [8.988, 7.532, 1.695], [2.248, 1.857, 0.142], [7.889, 6.432, 0.338], [12.626, 3.051, 8.582], [3.268, 7.814, 1.626], [6.388, 5.295, 8.115], [3.905, 8.962, 6.698], [8.711, 3.515, 2.341], [3.574, 12.123, 1.826], [5.866, 11.659, 8.484], [6.17, 7.078, 3.765], [0.771, 12.775, 13.987], [12.491, 4.5, 14.168], [10.242, 10.29, 9.899], [6.815, 13.09, 0.395], [4.465, 1.13, 2.711], [5.382, 14.319, 14.056], [13.554, 11.238, 5.05], [7.822, 9.281, 12.509], [10.771, 11.512, 2.552], [10.761, 7.332, 12.469], [12.501, 12.303, 1.803], [6.518, 11.744, 3.871], [13.389, 10.213, 8.621], [10.487, 3.582, 11.552], [8.067, 10.375, 3.902], [13.094, 1.055, 0.176], [2.633, 11.199, 9.157], [13.161, 13.507, 8.005], [0.065, 7.646, 0.13], [7.541, 8.452, 8.816], [14.265, 2.223, 11.547], [2.47, 10.036, 13.167], [4.489, 7.658, 12.462], [4.408, 9.674, 12.443], [9.108, 2.811, 8.226], [9.07, 0.346, 12.473], [6.098, 9.575, 1.019], [1.373, 1.028, 8.519], [1.496, 12.187, 10.545], [0.839, 14.213, 2.849], [10.151, 5.964, 8.751], [5.483, 3.703, 4.527], [10.909, 8.574, 4.132], [3.74, 9.667, 4.794], [8.309, 1.355, 4.888], [4.735, 3.146, 2.707], [13.265, 5.878, 10.774], [10.061, 14.115, 9.509], [3.073, 13.875, 5.603], [1.736, 5.044, 12.901], [3.034, 6.041, 4.809], [7.555, 5.656, 11.445], [6.896, 11.802, 10.325], [1.591, 4.55, 9.169], [8.418, 0.42, 10.562], [12.657, 12.451, 11.533], [0.839, 4.954, 2.041], [1.867, 2.583, 5.059], [10.498, 11.36, 6.446], [4.308, 2.45, 7.803], [4.127, 12.627, 8.691], [12.227, 5.765, 5.442]], "Se": [[9.217, 12.511, 12.758], [8.831, 5.271, 5.335], [4.196, 7.014, 10.359], [9.645, 0.154, 1.308], [4.27, 13.197, 12.541], [11.914, 1.429, 3.789], [14.084, 5.598, 6.573], [0.193, 8.346, 3.783], [11.153, 7.593, 6.12], [1.827, 8.533, 7.334]]}}, "structure_relaxed_by_dft": {"cubic_cell_side_angstrom": 14.367, "positions_angstrom": {"Ge": [[2.616, 1.404, 6.758], [0.759, 0.241, 0.75], [2.919, 11.882, 14.072], [4.118, 7.555, 3.513], [7.673, 3.436, 4.3], [8.421, 7.223, 12.595], [10.65, 3.886, 9.319], [9.58, 1.615, 3.086], [1.157, 7.061, 1.995], [13.831, 12.127, 9.721], [10.574, 12.367, 10.869], [6.521, 6.849, 9.595], [8.581, 4.936, 7.508], [11.942, 0.067, 1.86], [11.396, 10.625, 4.569], [7.313, 8.684, 2.615], [13.977, 3.905, 10.159], [12.611, 11.446, 7.115], [2.633, 2.618, 9.407], [2.529, 0.806, 3.908], [1.361, 7.386, 5.528], [1.636, 2.765, 12.652], [14.297, 5.324, 0.077], [11.545, 5.302, 12.255], [8.137, 9.97, 10.253], [5.806, 11.761, 1.871]], "S": [[3.434, 2.208, 11.431], [9.01, 7.585, 1.575], [2.218, 1.831, 0.241], [7.828, 6.495, 0.277], [12.606, 3.093, 8.593], [3.301, 7.415, 1.457], [6.422, 5.401, 7.904], [4.211, 9.116, 6.282], [8.592, 3.464, 2.265], [3.586, 12.091, 1.868], [5.651, 11.185, 8.33], [6.258, 6.94, 3.545], [0.842, 12.685, 13.998], [12.264, 4.47, 14.204], [10.322, 10.321, 9.99], [6.765, 13.38, 0.609], [4.443, 1.108, 2.741], [5.219, 14.271, 14.006], [13.497, 11.201, 5.086], [7.645, 9.301, 12.334], [10.69, 11.518, 2.637], [10.64, 7.355, 12.384], [12.457, 12.233, 1.885], [6.647, 11.832, 3.963], [13.561, 10.153, 8.692], [10.36, 3.573, 11.52], [8.039, 10.298, 4.042], [13.106, 0.975, 0.194], [2.758, 11.093, 9.914], [13.018, 13.417, 8.06], [14.357, 7.549, 0.14], [7.749, 8.47, 8.658], [14.126, 2.171, 11.593], [2.414, 9.863, 13.245], [4.249, 7.396, 12.176], [4.389, 9.304, 12.72], [9.068, 2.845, 8.161], [8.944, 0.41, 12.46], [6.147, 9.725, 1.044], [1.234, 1.134, 8.487], [1.519, 12.524, 10.591], [0.823, 14.113, 2.929], [10.154, 5.99, 8.714], [5.445, 3.727, 4.535], [10.94, 8.499, 4.075], [3.98, 9.647, 4.33], [8.214, 1.321, 4.831], [4.694, 3.129, 2.727], [13.177, 5.877, 10.855], [10.192, 14.213, 9.585], [3.05, 13.876, 5.672], [1.606, 4.954, 12.984], [3.059, 6.104, 4.853], [7.41, 5.713, 11.301], [6.958, 11.844, 9.882], [1.586, 4.596, 9.381], [8.457, 0.502, 10.513], [12.682, 12.427, 11.603], [0.626, 4.879, 2.151], [1.885, 2.625, 5.023], [10.473, 11.104, 6.561], [4.241, 2.486, 7.877], [3.973, 12.211, 8.532], [12.434, 5.839, 5.525]], "Se": [[9.087, 12.543, 12.712], [8.965, 5.202, 5.207], [4.216, 7.339, 9.934], [9.67, 0.131, 1.267], [4.493, 12.79, 12.545], [11.851, 1.449, 3.792], [14.234, 5.967, 6.75], [0.325, 8.449, 3.683], [11.138, 7.549, 6.071], [2.126, 9.042, 7.07]]}}, "run_times": ["melt and quench on a learned NEP in LAMMPS, and an anneal on PET-MAD-S 1.6, 6 runs (100 atoms): 882 to 929 s each on 4 vCPUs (AMD EPYC).", "r²SCAN+rVV10 relaxation in VASP, 6 runs (100 atoms): 410 to 2,604 s each on 16 vCPUs (AMD EPYC, Intel Xeon).", "r²SCAN response to a field in VASP, 4 runs (100 atoms): 1,932 to 2,267 s each on 16 vCPUs (AMD EPYC).", "r²SCAN+rVV10 force constants in VASP, 4 runs (100 atoms): 502 to 1,117 s each on 16 vCPUs (AMD EPYC, Intel Xeon).", "r²SCAN+rVV10 elastic constants in VASP, 5 runs (100 atoms): 746 to 1,485 s each on 16 vCPUs (AMD EPYC, Intel Xeon).", "HSE06 levels in VASP, 4 runs (100 atoms): 161 to 221 s each on 16 vCPUs (AMD EPYC, Intel Xeon).", "r²SCAN optical spectrum in VASP, 4 runs (100 atoms): 369 to 1,049 s each on 16 vCPUs (AMD EPYC, Intel Xeon).", "r²SCAN+rVV10 elastic constants in VASP, with no result: 922 s on 16 vCPUs (Intel Xeon)."]}